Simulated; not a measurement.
{"formula": "Y3Pt2Al3", "space_group": "Pnma", "property": "plasma frequency and Fermi velocity", "method": {"name": "r²SCAN", "program": "The DFT code and BoltzTraP2 26.3.1", "known_error": "In our tests on 28 metals, its plasma frequencies missed the measured ones by 13% in the median and were mostly too high, most of all in the magnets Fe and FeSn, at 1.7 and 2.6 times the measured."}, "notes": ["BoltzTraP2 interpolated the bands from 1000 irreducible k-points. The sums over the Fermi surface are at 300 K, without spin–orbit coupling. The plasma frequency is Drude's, unscreened. All electrons are taken to have one mean free path λ, which isn't calculated. Correlations that make electrons heavier are left out."], "values": {"plasma_frequency_eV": 2.31, "rms_fermi_velocity_1e5_m_per_s": 2.49, "resistivity_times_mean_free_path_1e-16_ohm_m2": 24.9, "lowest_plasma_frequency_eV": 1.5, "highest_plasma_frequency_eV": 2.78, "resistivity_times_mean_free_path_along_best_axis_1e-16_ohm_m2": 17.1, "resistivity_times_mean_free_path_along_worst_axis_1e-16_ohm_m2": 49.2}, "structure": {"cell": {"a": 8.066, "b": 14.903, "c": 5.669}, "sites": [["Y", "4c", 0.1836, 0.25, 0.1295], ["Y", "8d", 0.0399, 0.1106, 0.6171], ["Pt", "8d", 0.1025, 0.6058, 0.8742], ["Al", "4c", 0.3371, 0.25, 0.6147], ["Al", "8d", 0.1813, 0.0352, 0.1135]], "relaxed_in": "r²SCAN", "starting_structure": "a calculated one from the Alexandria database"}, "ground_state": {"method": "r²SCAN", "program": "dft", "energy_above_hull_meV_per_atom": 59, "magnetic_order": "none"}, "notes_on_the_results": {"notes": ["The plasma frequency is 2.78 eV along c, 2.45 along a and 1.50 along b, with a root mean square of 2.31. On their own k-mesh, these sums have 0.70 states per eV and atom at the Fermi level.", "The resistivity times λ is 17.1 × 10⁻¹⁶ Ω m² along c, 24.1 along a and 49.2 along b, with a harmonic mean of 24.9."]}, "run_times": {"this_property": ["r²SCAN single point with band energies, 10 runs (32 atoms, 72 k-points): from 12 s (bands at 30 k-points) to 6.2 min (bands at 500 k-points) on 16 vCPUs, summing to 23 min.", "BoltzTraP2, band interpolation and Boltzmann transport, 5 runs (32 atoms): from 3 s (15 bands, 30 irreducible k-points) to 8 s (16 bands, 1,000 irreducible k-points) on 4 vCPUs (Intel Xeon), summing to 21 s.", "Together these used 6.2 vCPU-hours."]}}